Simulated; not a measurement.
{"material": "amorphous Al₀.₉Ta₀.₁O₁.₆ on monolayer MoS₂", "family": "amorphous insulators on monolayer channels", "design": {"channel": "MoS2", "host": "Al", "guest": "Ta", "share": 0.1, "nitrogen": 0}, "what": "one periodic stack of amorphous Al₀.₉Ta₀.₁O₁.₆ and monolayer MoS₂, with two interfaces", "formula": "Al45Mo12Ta5H8O84S24", "method": "A stack is periodic, with one perfect trigonal prismatic sheet of 12 formula units between the two faces of a film of the insulator. The film was melted and quenched alone by the learned potential PET-MAD, with every mass set to 25 u, and four hydrogens on each face, which extra anions balance (two H₂O in an oxide). Restraints kept it within 21 Å, the anions apart, and each hydrogen on an anion near its face. That potential, with D3's dispersion, laid the sheet on the film and set the stack's height. Then r²SCAN+rVV10 relaxed its atoms for up to about eight steps at Γ, and r²SCAN at one other k-point lined up the sheet and the film's middle by the potentials at their atoms. The insulator's edges are medians over 6 cells of the glass alone, which PET-MAD quenched and r²SCAN relaxed. They are from PBE0 with 1/ε∞ of exact exchange, in one snapshot of PET-MAD's zero-point and 300 K vibrations. The sheet is cut from the 2H crystal, as r²SCAN+rVV10 relaxes that. Its edges are the free sheet's in HSE06, each moved as spin–orbit coupling moves r²SCAN's. The code is our DFT code, but for the crystal, the spin–orbit shifts and the glass's ε∞, which are VASP's.", "check_against_measurements": {"summary": "This method failed its check, against 20 barriers for holes by photoemission on MoS₂ and WS₂ of one or more layers. A change of insulator was 1.31 eV off (root mean square), where 0.5 was allowed and predicting no change gives 1.28. The values were 1.0 eV off, and the worst, one each of TiO₂ and ZnO, 2.5 eV. Three changes of channel on silica were 0.95 eV off, against 0.57. Six conduction edges by internal photoemission were from 0.4 eV too low to 1.4 eV too high. These figures are from before hydrogen was tethered to the anions in the melt. The channel's gap, which the barrier for electrons subtracts, is unchecked, as are the density, the permittivity and the bonds.", "properties": {}}, "caveats": ["The barriers rest on the dipoles of the film's faces, which the potential and the assumed amount of hydrogen set, and the standard errors leave that out. The potential feels no long-range field, and nothing keeps a film unpolarised. So a stack's barriers are for the film's middle, between faces whose own can differ by 2 eV. An insulator that is grown on a sheet may meet it quite differently, and its screening of the sheet's gap isn't included.", "A stack has a gap if r²SCAN gives it over 0.3 eV at its one k-point. The others are averaged in, and the mean is unsound if they are the majority.", "By our own rule, a cell is partly crystallised if its cations' strongest Bragg peak is over half a perfect crystal's. Glassy ones have 0.15 to 0.4 of it, and some lie between.", "The hybrid's gaps of these glasses can miss those of real films by about 2 eV either way. Silica's is 9.9 eV against a measured 8.9 (Afanas'ev and Stesmans, 2000).", "The quick quench leaves defects in some films, such as molecules of water, or silicon with under four anions."], "against_photoemission": "This very pair wasn't compared. In the check's Al₂O₃ on monolayer MoS₂, the insulator's conduction edge over the channel's valence edge is 0.31 eV above one group's measured value, and the barrier for holes is 0.61 eV below one group's measured value. In the check's Al₂O₃ on multilayer MoS₂, the barrier for holes is within 0.1 eV of the median of 2 series of measurements (whose values span 0.0 eV). This design may miss by another amount.", "this_stack": {"electron_barrier_ev": 1.949, "hole_barrier_ev": 3.117, "r2scan_gap_at_one_k_point_ev": 2.117}, "mean_of_all_stacks": {"electron_barrier_ev": 2.095, "hole_barrier_ev": 2.972, "percent_with_a_gap": 100.0}, "partly_crystallised": false, "strongest_bragg_peak_of_the_cations": 0.182, "closest_pair_across_without_hydrogen": {"atoms": "S–O", "angstrom": 2.88}, "hydrogens_on_no_anion": 0, "oxygens_with_two_or_more_hydrogens": 0, "quench_ps": 14.1, "structure_from_learned_potential": {"lattice_angstrom": [[11.0, 0.0, 0.0], [-5.5, 9.526, 0.0], [0.0, 0.0, 25.652]], "sites_fractional": [["Mo", 0.1717, 0.6564, 0.0594], ["S", 0.8395, 0.3243, 0.9984], ["S", 0.8387, 0.3243, 0.1198], ["Mo", 0.3397, 0.9896, 0.0593], ["S", 0.0057, 0.6563, 0.9985], ["S", 0.005, 0.6571, 0.1198], ["Mo", 0.1722, 0.1566, 0.0593], ["S", 0.8386, 0.8238, 0.9983], ["S", 0.8392, 0.824, 0.1197], ["Mo", 0.3388, 0.4905, 0.0597], ["S", 0.0062, 0.158, 0.9987], ["S", 0.0056, 0.1573, 0.1198], ["Mo", 0.5063, 0.8235, 0.0593], ["S", 0.1724, 0.4908, 0.9992], ["S", 0.1715, 0.4906, 0.1201], ["Mo", 0.5065, 0.3232, 0.0597], ["S", 0.1727, 0.9901, 0.9985], ["S", 0.1706, 0.9881, 0.1191], ["Mo", 0.6726, 0.6576, 0.0591], ["S", 0.3401, 0.3231, 0.9996], ["S", 0.3389, 0.3232, 0.1202], ["Mo", 0.8392, 0.9903, 0.0591], ["S", 0.5052, 0.6564, 0.9987], ["S", 0.5072, 0.6582, 0.1199], ["Mo", 0.6734, 0.1572, 0.059], ["S", 0.339, 0.8225, 0.9989], ["S", 0.3393, 0.8233, 0.1201], ["Mo", 0.8391, 0.4905, 0.0592], ["S", 0.5062, 0.157, 0.9986], ["S", 0.5076, 0.1566, 0.1197], ["Mo", 0.0044, 0.8223, 0.0588], ["S", 0.672, 0.4904, 0.9988], ["S", 0.673, 0.4916, 0.1199], ["Mo", 0.0055, 0.3244, 0.0593], ["S", 0.6728, 0.9902, 0.9986], ["S", 0.6731, 0.991, 0.1197], ["O", 0.9821, 0.4603, 0.7569], ["Al", 0.6195, 0.433, 0.42], ["O", 0.5615, 0.015, 0.4306], ["O", 0.969, 0.7763, 0.6011], ["O", 0.044, 0.7259, 0.4775], ["Al", 0.1436, 0.1851, 0.343], ["Al", 0.2813, 0.8377, 0.6752], ["O", 0.0914, 0.0064, 0.531], ["O", 0.0175, 0.5729, 0.2915], ["O", 0.4709, 0.8219, 0.2543], ["O", 0.2667, 0.228, 0.395], ["Al", 0.8461, 0.9642, 0.7296], ["O", 0.7702, 0.0002, 0.4884], ["O", 0.3247, 0.0881, 0.3293], ["O", 0.8746, 0.1232, 0.7502], ["Al", 0.9876, 0.2931, 0.4989], ["O", 0.0434, 0.5588, 0.6509], ["O", 0.5177, 0.4186, 0.7592], ["Al", 0.3605, 0.2327, 0.7526], ["O", 0.0359, 0.3398, 0.2512], ["O", 0.6945, 0.6362, 0.62], ["O", 0.147, 0.1244, 0.6147], ["O", 0.5612, 0.647, 0.3001], ["Al", 0.8534, 0.2626, 0.7715], ["O", 0.3348, 0.1112, 0.2221], ["O", 0.7617, 0.8306, 0.3816], ["O", 0.9686, 0.9127, 0.4382], ["O", 0.2677, 0.5564, 0.3018], ["Al", 0.8966, 0.5643, 0.3472], ["O", 0.8678, 0.2627, 0.4415], ["O", 0.4836, 0.1793, 0.7787], ["Al", 0.6997, 0.129, 0.4687], ["Al", 0.4092, 0.4311, 0.8559], ["Al", 0.1135, 0.9342, 0.7129], ["Al", 0.5195, 0.578, 0.4841], ["O", 0.327, 0.4711, 0.4614], ["O", 0.3002, 0.2908, 0.8108], ["Al", 0.3142, 0.1319, 0.6303], ["Ta", 0.8355, 0.5931, 0.6199], ["O", 0.9598, 0.9298, 0.6857], ["O", 0.0893, 0.2142, 0.4814], ["O", 0.5616, 0.7361, 0.4421], ["O", 0.1212, 0.7754, 0.7224], ["Al", 0.9992, 0.5945, 0.7155], ["Al", 0.7356, 0.018, 0.5589], ["O", 0.5471, 0.4241, 0.4814], ["Ta", 0.6375, 0.6327, 0.7781], ["O", 0.7541, 0.5534, 0.7998], ["O", 0.5724, 0.0839, 0.3115], ["O", 0.8075, 0.534, 0.4209], ["Al", 0.1283, 0.628, 0.4518], ["O", 0.3315, 0.108, 0.4739], ["O", 0.0094, 0.7581, 0.3553], ["Al", 0.4899, 0.0095, 0.5871], ["O", 0.27, 0.8202, 0.3214], ["O", 0.2217, 0.9595, 0.6568], ["Al", 0.9947, 0.9491, 0.6153], ["O", 0.7143, 0.2323, 0.7143], ["Al", 0.7646, 0.8541, 0.4553], ["O", 0.3193, 0.7071, 0.6993], ["O", 0.3012, 0.7476, 0.4536], ["O", 0.6197, 0.2299, 0.5056], ["Al", 0.214, 0.4034, 0.2576], ["O", 0.0996, 0.5828, 0.8645], ["O", 0.5298, 0.3654, 0.8702], ["O", 0.8237, 0.9347, 0.5915], ["O", 0.2333, 0.4365, 0.68], ["Al", 0.5123, 0.8154, 0.6934], ["O", 0.9875, 0.2969, 0.8255], ["Al", 0.3212, 0.5646, 0.73], ["O", 0.4833, 0.7985, 0.3605], ["O", 0.1957, 0.0811, 0.7497], ["Al", 0.7572, 0.3354, 0.5485], ["Al", 0.603, 0.5133, 0.313], ["Al", 0.4697, 0.8348, 0.4305], ["O", 0.6656, 0.0893, 0.6122], ["Ta", 0.1313, 0.9334, 0.4734], ["O", 0.4452, 0.6245, 0.5354], ["Al", 0.2047, 0.3172, 0.4321], ["Al", 0.0957, 0.4805, 0.8132], ["Al", 0.1783, 0.9134, 0.3395], ["O", 0.7553, 0.3704, 0.6153], ["O", 0.7007, 0.895, 0.6876], ["O", 0.4283, 0.21, 0.6848], ["Al", 0.4527, 0.2399, 0.5191], ["O", 0.5188, 0.7517, 0.6283], ["Al", 0.4615, 0.908, 0.3147], ["O", 0.0958, 0.4781, 0.4872], ["Al", 0.9492, 0.3479, 0.3834], ["O", 0.7397, 0.6985, 0.4877], ["O", 0.7456, 0.2875, 0.8184], ["Al", 0.5806, 0.7054, 0.3697], ["O", 0.5379, 0.6071, 0.8377], ["O", 0.5599, 0.5278, 0.381], ["Al", 0.1646, 0.1981, 0.5494], ["O", 0.1223, 0.34, 0.5611], ["O", 0.5094, 0.6609, 0.73], ["O", 0.0803, 0.2924, 0.3755], ["O", 0.7829, 0.818, 0.7729], ["O", 0.7766, 0.584, 0.3117], ["O", 0.358, 0.5071, 0.2188], ["O", 0.0681, 0.5478, 0.3866], ["O", 0.4282, 0.1284, 0.5795], ["Al", 0.3665, 0.2068, 0.2773], ["Al", 0.1752, 0.6336, 0.3264], ["Al", 0.3628, 0.1348, 0.4018], ["O", 0.2449, 0.2735, 0.2876], ["O", 0.8166, 0.358, 0.346], ["Al", 0.8476, 0.6212, 0.4829], ["Al", 0.7744, 0.239, 0.651], ["Al", 0.259, 0.5022, 0.5233], ["O", 0.5439, 0.9176, 0.5427], ["O", 0.5412, 0.3354, 0.2948], ["O", 0.3446, 0.2951, 0.5488], ["O", 0.4675, 0.9617, 0.6999], ["Al", 0.4138, 0.7426, 0.5765], ["O", 0.2578, 0.5199, 0.7912], ["Ta", 0.1173, 0.443, 0.6304], ["Al", 0.6292, 0.2507, 0.3329], ["Al", 0.5273, 0.1374, 0.7177], ["O", 0.2227, 0.9497, 0.4064], ["Al", 0.928, 0.8579, 0.3694], ["O", 0.3497, 0.85, 0.6086], ["O", 0.9464, 0.2781, 0.6418], ["O", 0.8319, 0.221, 0.5373], ["O", 0.8451, 0.5873, 0.6915], ["O", 0.2355, 0.5912, 0.5782], ["O", 0.5484, 0.2617, 0.3935], ["Ta", 0.6262, 0.3588, 0.8122], ["O", 0.053, 0.0025, 0.3339], ["Al", 0.6926, 0.7938, 0.6318], ["Al", 0.4285, 0.6432, 0.2624], ["O", 0.3016, 0.4289, 0.9048], ["O", 0.8342, 0.5192, 0.5376], ["H", 0.3077, 0.1356, 0.19], ["H", 0.9804, 0.2742, 0.2245], ["H", 0.4669, 0.8603, 0.2209], ["H", 0.9897, 0.4894, 0.2705], ["H", 0.2144, 0.2122, 0.8232], ["H", 0.0245, 0.238, 0.815], ["H", 0.0117, 0.5676, 0.878], ["H", 0.2625, 0.4896, 0.9014]]}, "structure_after_r2scan": {"lattice_angstrom": [[11.0, 0.0, 0.0], [-5.5, 9.526, 0.0], [0.0, 0.0, 25.652]], "sites_fractional": [["Mo", 0.202, 0.6862, 0.055], ["S", 0.8693, 0.3532, 0.9934], ["S", 0.869, 0.3525, 0.1154], ["Mo", 0.3697, 0.0197, 0.0545], ["S", 0.0356, 0.6851, 0.9934], ["S", 0.0351, 0.6864, 0.1155], ["Mo", 0.2027, 0.1866, 0.0543], ["S", 0.8679, 0.852, 0.9932], ["S", 0.8687, 0.8525, 0.1151], ["Mo", 0.3687, 0.5188, 0.0553], ["S", 0.036, 0.1865, 0.9934], ["S", 0.0358, 0.1862, 0.1153], ["Mo", 0.5359, 0.8523, 0.0546], ["S", 0.2029, 0.5206, 0.9942], ["S", 0.2012, 0.5189, 0.1157], ["Mo", 0.5359, 0.3522, 0.0551], ["S", 0.2028, 0.0198, 0.9933], ["S", 0.2007, 0.0183, 0.114], ["Mo", 0.7018, 0.6857, 0.0545], ["S", 0.3708, 0.3534, 0.9944], ["S", 0.3686, 0.3513, 0.1159], ["Mo", 0.8692, 0.0193, 0.0543], ["S", 0.5342, 0.6847, 0.9937], ["S", 0.536, 0.6862, 0.1157], ["Mo", 0.7026, 0.186, 0.0544], ["S", 0.369, 0.8523, 0.9939], ["S", 0.3699, 0.8535, 0.1159], ["Mo", 0.8691, 0.5194, 0.0547], ["S", 0.5359, 0.1864, 0.9936], ["S", 0.5365, 0.1854, 0.1155], ["Mo", 0.0346, 0.8518, 0.054], ["S", 0.702, 0.5186, 0.9937], ["S", 0.7026, 0.5197, 0.1157], ["Mo", 0.0357, 0.3531, 0.0544], ["S", 0.7021, 0.0189, 0.9935], ["S", 0.7028, 0.0194, 0.1153], ["O", 0.9698, 0.4493, 0.7587], ["Al", 0.6124, 0.4265, 0.4208], ["O", 0.556, 0.0088, 0.4319], ["O", 0.9619, 0.7668, 0.602], ["O", 0.0364, 0.7174, 0.479], ["Al", 0.1365, 0.1785, 0.3433], ["Al", 0.2743, 0.8271, 0.6759], ["O", 0.0856, 0.9992, 0.5319], ["O", 0.012, 0.5666, 0.2938], ["O", 0.4607, 0.815, 0.2553], ["O", 0.2591, 0.2219, 0.3955], ["Al", 0.8397, 0.9534, 0.7324], ["O", 0.7638, 0.9937, 0.4898], ["O", 0.3165, 0.0815, 0.3302], ["O", 0.8648, 0.1096, 0.7547], ["Al", 0.9812, 0.2859, 0.5012], ["O", 0.0346, 0.5484, 0.6527], ["O", 0.5288, 0.4115, 0.7569], ["Al", 0.3553, 0.2244, 0.7503], ["O", 0.0322, 0.3356, 0.2501], ["O", 0.6869, 0.6278, 0.6217], ["O", 0.1408, 0.1148, 0.6157], ["O", 0.5558, 0.6427, 0.3012], ["Al", 0.8493, 0.2516, 0.7747], ["O", 0.3382, 0.1009, 0.2234], ["O", 0.7553, 0.8249, 0.3832], ["O", 0.9631, 0.9058, 0.4399], ["O", 0.2618, 0.5488, 0.3029], ["Al", 0.8897, 0.5577, 0.3488], ["O", 0.8622, 0.2567, 0.4434], ["O", 0.4712, 0.1667, 0.7791], ["Al", 0.6934, 0.1228, 0.4702], ["Al", 0.3937, 0.4165, 0.8541], ["Al", 0.1061, 0.923, 0.7139], ["Al", 0.5118, 0.5703, 0.4851], ["O", 0.3191, 0.4629, 0.463], ["O", 0.2953, 0.308, 0.7988], ["Al", 0.3066, 0.1206, 0.6312], ["Ta", 0.8276, 0.5844, 0.6217], ["O", 0.9521, 0.9193, 0.6869], ["O", 0.083, 0.2076, 0.4828], ["O", 0.5544, 0.7293, 0.4433], ["O", 0.1153, 0.7653, 0.7238], ["Al", 0.9906, 0.5847, 0.7171], ["Al", 0.7291, 0.0101, 0.5605], ["O", 0.5402, 0.4173, 0.4823], ["Ta", 0.6327, 0.6191, 0.78], ["O", 0.7474, 0.543, 0.8077], ["O", 0.5662, 0.0777, 0.3129], ["O", 0.8005, 0.5273, 0.4223], ["Al", 0.1223, 0.62, 0.4541], ["O", 0.3248, 0.1028, 0.4745], ["O", 0.0015, 0.751, 0.3568], ["Al", 0.4832, 0.0008, 0.5881], ["O", 0.2624, 0.8124, 0.3232], ["O", 0.2135, 0.948, 0.6573], ["Al", 0.9882, 0.9399, 0.6165], ["O", 0.7071, 0.2209, 0.7161], ["Al", 0.7571, 0.8471, 0.4567], ["O", 0.3113, 0.6939, 0.6978], ["O", 0.2947, 0.7421, 0.455], ["O", 0.6142, 0.2236, 0.5068], ["Al", 0.2095, 0.3969, 0.2577], ["O", 0.0777, 0.5945, 0.8627], ["O", 0.5044, 0.3419, 0.8681], ["O", 0.8177, 0.9273, 0.5934], ["O", 0.2216, 0.422, 0.6853], ["Al", 0.5049, 0.8031, 0.6955], ["O", 0.9868, 0.3033, 0.8283], ["Al", 0.3122, 0.5566, 0.7335], ["O", 0.4767, 0.7927, 0.3619], ["O", 0.1905, 0.0738, 0.7483], ["Al", 0.7505, 0.3279, 0.5504], ["Al", 0.5945, 0.5065, 0.3136], ["Al", 0.4636, 0.8289, 0.4321], ["O", 0.6589, 0.0819, 0.6135], ["Ta", 0.1256, 0.9248, 0.4746], ["O", 0.4388, 0.6169, 0.5366], ["Al", 0.1968, 0.3098, 0.433], ["Al", 0.0852, 0.4865, 0.8161], ["Al", 0.1708, 0.9061, 0.3403], ["O", 0.7491, 0.3621, 0.6173], ["O", 0.6938, 0.8848, 0.6905], ["O", 0.4234, 0.1997, 0.6847], ["Al", 0.4466, 0.2335, 0.5201], ["O", 0.515, 0.745, 0.6297], ["Al", 0.4541, 0.9021, 0.316], ["O", 0.0898, 0.4717, 0.4905], ["Al", 0.9418, 0.3406, 0.3849], ["O", 0.7328, 0.6916, 0.4889], ["O", 0.7332, 0.2697, 0.8198], ["Al", 0.5742, 0.6997, 0.3707], ["O", 0.527, 0.5916, 0.8382], ["O", 0.5531, 0.5221, 0.3822], ["Al", 0.1587, 0.1902, 0.5507], ["O", 0.1147, 0.3296, 0.5635], ["O", 0.5004, 0.6484, 0.7324], ["O", 0.072, 0.2848, 0.3763], ["O", 0.7787, 0.8045, 0.7743], ["O", 0.7675, 0.5735, 0.3138], ["O", 0.3547, 0.5014, 0.2198], ["O", 0.0623, 0.5401, 0.3889], ["O", 0.4196, 0.118, 0.5798], ["Al", 0.3599, 0.1982, 0.2773], ["Al", 0.1698, 0.6258, 0.3285], ["Al", 0.3548, 0.1286, 0.4023], ["O", 0.2368, 0.264, 0.2873], ["O", 0.8097, 0.3511, 0.3477], ["Al", 0.8399, 0.6136, 0.4845], ["Al", 0.7685, 0.2303, 0.6529], ["Al", 0.2527, 0.4916, 0.5262], ["O", 0.538, 0.9091, 0.5442], ["O", 0.5329, 0.3282, 0.2957], ["O", 0.3389, 0.2888, 0.5501], ["O", 0.459, 0.9493, 0.7017], ["Al", 0.4083, 0.734, 0.5784], ["O", 0.2493, 0.5353, 0.7946], ["Ta", 0.1117, 0.4338, 0.6341], ["Al", 0.6223, 0.2448, 0.3337], ["Al", 0.5206, 0.1258, 0.7192], ["O", 0.2155, 0.9434, 0.4073], ["Al", 0.9215, 0.852, 0.3711], ["O", 0.3425, 0.841, 0.609], ["O", 0.9401, 0.2688, 0.644], ["O", 0.8253, 0.2136, 0.5392], ["O", 0.8381, 0.5817, 0.6935], ["O", 0.2315, 0.5801, 0.5819], ["O", 0.5408, 0.2557, 0.3942], ["Ta", 0.6171, 0.3452, 0.8136], ["O", 0.046, 0.9955, 0.3352], ["Al", 0.6882, 0.7869, 0.6344], ["Al", 0.4228, 0.6375, 0.2631], ["O", 0.2668, 0.3986, 0.8976], ["O", 0.8254, 0.5111, 0.5391], ["H", 0.2885, 0.0946, 0.1919], ["H", 0.9774, 0.2774, 0.2216], ["H", 0.4558, 0.8537, 0.222], ["H", 0.9839, 0.4841, 0.2721], ["H", 0.1943, 0.2625, 0.8018], ["H", 0.0068, 0.2446, 0.8502], ["H", 0.9915, 0.5952, 0.8682], ["H", 0.2558, 0.4793, 0.9024]]}, "definitions": "The barrier for holes is the channel's valence edge less the insulator's, and that for electrons is the insulator's conduction edge less the channel's. By our own rule, the glass's valence edge passes over one filled level for every 20 anions, which in oxides usually puts it 0.2 to 0.7 eV under the highest, and with nitrogen can put it further. Its conduction edge passes over up to as many empty levels that are spread over fewer than ten atoms.", "run_times": ["r²SCAN and HSE06 on the channel in our DFT code, 2 runs (3 to 12 atoms): 8 to 30 s each on 16 vCPUs (AMD EPYC, Intel Xeon).", "melt, quench and vibrations of the glass with PET-MAD, 6 runs (120 atoms): 1,662 to 2,682 s each on 4 vCPUs (AMD EPYC).", "r²SCAN relaxation of the glass in our DFT code, 6 runs (120 atoms): 97 to 299 s each on 16 vCPUs (AMD EPYC, Intel Xeon).", "levels of the glass in our DFT code, once with HSE06 and twice with dielectric-dependent PBE0, 6 runs (120 atoms): 149 to 371 s each on 16 vCPUs (AMD EPYC, Intel Xeon).", "melt and quench of the film with PET-MAD, 16 runs (142 atoms): 1,902 to 4,614 s each on 4 vCPUs (AMD EPYC).", "relaxation of the sheet on the film with PET-MAD and D3, 16 runs (178 atoms): 431 to 839 s each on 4 vCPUs (AMD EPYC).", "r²SCAN+rVV10 relaxation of the stack in our DFT code, 16 runs (178 atoms): 46 to 203 s each on 16 vCPUs (AMD EPYC, Intel Xeon)."]}